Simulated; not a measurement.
{"property": "how strain changes a hop's barrier", "host": "crystalline InGaZnO4 with Ga and Zn ordered", "formula": "InGaZnO4", "defect": "an interstitial Br", "symbol": "Br_i", "method": "Plane-wave PAW DFT, in a supercell of 168 sites with one k-point away from Γ, Gaussian smearing of 0.01 eV and no symmetry, at 0 K and without vibrations, dispersion or spin–orbit coupling. The starts are the lowest form and the highest saddle of the lowest path for long-range travel that a search with elastic bands had found in r²SCAN, without strain and with an older build. r²SCAN relaxed the atoms to 0.005 eV/Å without strain, and to 0.01 at each strain of the series. The saddle, to twice those forces, came from a minimum-mode search that tested its curvature and order once but not its ends, and was mostly followed by relaxations across that mode and our own Newton steps along it. HSE06 and PBEsol each moved the atoms again, without strain. Each method has its own lattice and elastic constants, and its cutoff's middle is 570 eV in r²SCAN, 510 eV in HSE06 and 510 eV in PBEsol. Each relaxed cell was searched for lower electronic states. A strained one starts from the unstrained structure and magnetic order, so another form may come lower under strain. Dipoles come from the stress less the perfect supercell's, averaged over the defect's own symmetry. Charged formation energies have Kumagai and Oba's correction, with r²SCAN's static permittivity and its slope in the strain. Their dipoles take the band edge's own slope, in place of the program's estimated offset. A barrier is a plain difference of energies.", "known_error": "This kind missed its check against measurements. The main methods missed five measured migration volumes, all small, by 93% of their mean size on average. Only one was in a host with a gap, germanium, where r²SCAN has the right sign but over twice the size. No saddle's anisotropy was checked. A migration volume can depend on the supercell's size, mostly in oxides and Ge. In r²SCAN a larger supercell changed 13 of 77 migration volumes by over 10% and 0.5 Å³, with a median of 19% among those. Ten of them were among the 32 in oxides, and two among the five in Ge.", "definitions": "Strain and stress are positive in tension. The conventional cell's a lies along x and its b in the plane of x and y, and tensors are listed as xx, yy, zz, yz, xz and xy. The elastic dipole is minus the formation energy's slope in the strain, with the atoms' chemical potentials fixed. The relaxation volume is that energy's slope in the pressure, where 1 Å³ is 6.24 meV/GPa. It's the crystal's change of volume at a fixed number of sites. An atom's listed neighbours are only its nearest, and may leave out bonds that are over about a tenth longer. A charged defect's values depend on where its electrons go, and have the Fermi level tied to the valence band's top unless they name the conduction band. Where a strain splits either edge, dipoles and slopes take its mean. The barrier is the saddle's energy over the lowest form's, which needn't lie beside it, and leaves out the defect's formation. The migration dipole is the saddle's less the mean over the lowest form's orientations, and a positive migration volume means that pressure raises the barrier. Under biaxial strain the crystal is a film on the named plane with a free face, and under uniaxial stress a bar along the named direction with free sides, both by linear elasticity.", "notes": ["Another saddle on the path lay within 0.15 eV of this one, and could become the highest under strain.", "This charge needn't be the stable one at a given Fermi level.", "The series changes the barrier by more than the margin at which the search met another path's top. No such rival was strained, so at the larger strains this needn't be the barrier to travel.", "Without strain, one such path runs only along one line, or any equivalent one, and the search found none as low that spreads further.", "At a biaxial strain of +2% in r²SCAN, the saddle may have changed its form, as an atom moved 0.37 Å."], "host_crystal": {"space_group": "P2/m", "a_b_c_Å": {"r²SCAN": [5.758, 3.296, 8.828], "HSE06": [5.751, 3.292, 8.862], "PBEsol": [5.761, 3.3, 8.824]}, "β_in_r²SCAN_degrees": 103.1, "volume_per_atom_Å3": {"r²SCAN": 11.65, "HSE06": 11.67, "PBEsol": 11.67}, "bulk_modulus_GPa": {"r²SCAN": 176, "HSE06": 171, "PBEsol": 168}, "elastic_constants_in_r²SCAN_GPa": {"C11": 273, "C12": 148, "C13": 137, "C15": 7, "C22": 276, "C23": 134, "C25": -10, "C33": 220, "C35": 2, "C44": 71, "C46": -10, "C55": 70, "C66": 61}, "band_gap_eV": {"r²SCAN": 1.79, "HSE06": 3.03, "PBEsol": 1.14}, "gap_under_pressure_meV_per_GPa": {"r²SCAN": 19.7, "HSE06": 23.1, "PBEsol": 20.7}}, "lowest_form": {"charge": 1, "net_spin_μB": 0, "structure_in_r²SCAN": {"point_group_within_0.1_Å": "2/m", "in_words": "One Br lies between the sites, with 2 O at 1.96 Å and 2 Zn at 2.38 Å. The host's other largest moves are Zn by 0.83 Å, Zn by 0.83 Å, O by 0.52 Å and O by 0.52 Å.", "nearest_atoms_Å": ["Br 0.00 0.00 0.00", "O 1.50 0.00 -1.26", "O -1.50 0.00 1.26", "Zn -1.68 0.01 -1.70", "Zn 1.68 -0.01 1.69"]}, "Bader_charges_and_volumes_in_r²SCAN": "Br +0.33 e and 18.8 Å³; the perfect host's Ga +1.97 e and 8.1 Å³; the perfect host's In +1.96 e and 11.7 Å³; the perfect host's O -1.32 e and 13.0 Å³; the perfect host's Zn +1.34 e and 9.9 Å³", "elastic_dipole_eV": {"r²SCAN": [37.3, 21.2, 29.5, 0.0, -2.4, 0.0], "HSE06": [37.3, 20.2, 30.6, 0.0, -1.6, 0.0], "PBEsol": [34.8, 19.4, 27.2, 0.0, -2.5, 0.0]}, "relaxation_volume_Å3": {"r²SCAN": 26.8, "HSE06": 27.9, "PBEsol": 25.8}, "relaxation_volume_with_the_Fermi_level_at_the_conduction_band_Å3": {"r²SCAN": 30.0, "HSE06": 31.6, "PBEsol": 29.1}}, "saddle": {"charge": 1, "net_spin_μB": 0, "structure_in_r²SCAN": {"point_group_within_0.1_Å": "1", "in_words": "One Br lies between the sites, with 1 O at 1.85 Å, 1 O at 2.22 Å and 2 Zn at 2.55 to 2.64 Å. One Zn lies between the sites, with 2 O at 1.83 to 1.85 Å, 1 O at 2.14 Å, 1 Zn at 2.53 Å and 1 Br at 2.55 Å. A site of Zn, which in the perfect crystal has 5 neighbours at a mean 2.05 Å, is empty, with 2 O at 2.03 to 2.16 Å, 1 O at 2.42 Å and 2 O at 2.63 to 2.68 Å from its middle. The host's other largest moves are O by 0.76 Å, In by 0.65 Å, Zn by 0.46 Å and O by 0.45 Å.", "nearest_atoms_Å": ["Zn 0.06 -1.17 0.68", "Br -0.09 1.12 -0.42", "O 0.02 -0.08 2.15", "O 1.10 -1.78 -0.72", "O 1.31 2.34 -0.35", "O -1.98 -0.03 -0.52", "O -0.01 -3.05 1.70", "Zn 0.00 -3.46 -0.39", "Zn -0.12 3.74 -0.08", "O 0.19 0.03 -2.94", "In 0.95 -1.60 3.38"]}, "Bader_charges_and_volumes_in_r²SCAN": "Br +0.28 e and 19.3 Å³; Zn +1.26 e and 10.0 Å³", "elastic_dipole_eV": {"r²SCAN": [21.9, 20.5, 33.0, 3.6, -1.4, -0.9], "HSE06": [21.1, 19.8, 32.2, 3.9, -1.1, -0.6], "PBEsol": [19.9, 19.1, 30.0, 3.3, -1.2, -0.7]}, "relaxation_volume_Å3": {"r²SCAN": 24.5, "HSE06": 24.9, "PBEsol": 23.1}, "relaxation_volume_with_the_Fermi_level_at_the_conduction_band_Å3": {"r²SCAN": 27.6, "HSE06": 28.6, "PBEsol": 26.4}}, "hop": {"largest_moves_between_its_ends": "Zn by (1.2, -0.6, 0.8) Å and Br by (-0.9, -0.1, 1.1) Å", "barrier_eV": {"r²SCAN": 1.19, "HSE06": 1.21, "PBEsol": 1.2}, "migration_dipole_eV": {"r²SCAN": [-15.3, -0.7, 3.6, 3.6, 1.0, -0.9], "HSE06": [-16.2, -0.4, 1.6, 3.9, 0.4, -0.6], "PBEsol": [-14.9, -0.2, 2.8, 3.3, 1.3, -0.7]}, "migration_volume_Å3": {"r²SCAN": -2.3, "HSE06": -3.0, "PBEsol": -2.7}, "slopes_of_the_barrier": {"meV_per_%_of_biaxial_strain": {"(0 0 1)": {"r²SCAN": 203, "HSE06": 186, "PBEsol": 185}}, "meV_per_%_of_strain_under_uniaxial_stress": {"[1 0 0]": {"r²SCAN": 167, "HSE06": 169, "PBEsol": 162}}}, "classical_rates_with_an_assumed_prefactor_of_1e13_per_s": {"at_400_°C": {"log10_of_hops_per_s": {"r²SCAN": 4.1, "HSE06": 4.0, "PBEsol": 4.0}, "factor_at_1_GPa_of_pressure": {"r²SCAN": 1.3, "HSE06": 1.4, "PBEsol": 1.3}, "range_of_the_methods_in_decades": 0.1}}}, "agreement_of_the_methods": "Each of the defect's volumes and slopes has 3 methods. Of the 7 that aren't close to zero, they agree on every sign, and their range is a median 8% of the largest size.", "series_in_r²SCAN": {"hydrostatic_pressure": {"volume_change_%": [-1.5, 0.0, 1.5], "pressure_GPa": [2.74, 0.0, -2.53], "lowest_form": {"mean_distance_from_Br_to_its_2_nearest_O_Å": [1.954, 1.959, 1.965]}, "saddle": {"mean_distance_from_Br_to_its_1_nearest_O_Å": [1.859, 1.852, 1.847]}, "barrier_eV": [1.161, 1.194, 1.238]}, "biaxial_strain_on_(0 0 1)": {"strain_%": [-2.0, -1.0, 0.0, 1.0, 2.0], "stress_GPa": [-5.51, -2.65, 0.0, 2.46, 4.73], "volume_change_per_unit_strain": 0.77, "lowest_form": {"mean_distance_from_Br_to_its_2_nearest_O_Å": [1.947, 1.952, 1.959, 1.966, 1.974]}, "saddle": {"mean_distance_from_Br_to_its_1_nearest_O_Å": [1.848, 1.849, 1.852, 1.856, 1.86]}, "barrier_eV": [0.812, 0.994, 1.194, 1.397, 1.589]}, "uniaxial_stress_along_[1 0 0]": {"strain_%": [-1.0, 0.0, 1.0], "stress_GPa": [-1.65, 0.0, 1.64], "volume_change_per_unit_strain": 0.25, "lowest_form": {"mean_distance_from_Br_to_its_2_nearest_O_Å": [1.959, 1.959, 1.96]}, "saddle": {"mean_distance_from_Br_to_its_1_nearest_O_Å": [1.852, 1.852, 1.851]}, "barrier_eV": [1.027, 1.194, 1.36]}}, "run_times": ["r²SCAN relaxation and search for lower states of the perfect supercell, in the DFT code (168 atoms): 88 s on 16 vCPUs (AMD EPYC).", "r²SCAN relaxation and search for lower states, in the DFT code (169 atoms): 81 s on 16 vCPUs (AMD EPYC).", "r²SCAN relaxations and searches for lower states under strain of the perfect supercell, in the DFT code, 3 runs (168 atoms): 141 to 273 s each on 16 vCPUs (AMD EPYC).", "r²SCAN relaxations and searches for lower states under strain, in the DFT code (169 atoms): 603 s on 16 vCPUs (AMD EPYC).", "r²SCAN saddle search and search for lower states, in the DFT code (169 atoms): 397 s on 16 vCPUs (AMD EPYC).", "r²SCAN saddle searches and searches for lower states under strain, in the DFT code (169 atoms): 860 s on 16 vCPUs (AMD EPYC).", "HSE06 relaxation and search for lower states of the perfect supercell, in the DFT code (168 atoms): 39 s on one H100.", "HSE06 relaxation and search for lower states, in the DFT code (169 atoms): 38 s on one H200.", "HSE06 saddle search and search for lower states, in the DFT code (169 atoms): 50 s on one H200.", "PBEsol relaxation and search for lower states of the perfect supercell, in the DFT code (168 atoms): 95 s on 8 vCPUs (AMD EPYC).", "PBEsol relaxation and search for lower states, in the DFT code (169 atoms): 130 s on 8 vCPUs (AMD EPYC).", "PBEsol saddle search and search for lower states, in the DFT code (169 atoms): 157 s on 8 vCPUs (AMD EPYC)."]}